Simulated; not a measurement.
{"formula": "ScHfN2", "space_group": "P4/mmm", "property": "phonon-limited electrical resistivity", "method": {"name": "Harmonic phonons and their coupling to the electrons by linear response in r²SCAN, without spin–orbit coupling, and then the Boltzmann equation, whose result our own script scales to the converged plasma energy", "program": "dft", "known_error": "In our tests it gave 0.35 to 1.6 times the measured resistivities of 37 compounds, and typically 0.85 times."}, "notes": ["The mesh of phonons stands for a supercell 13 Å wide. The electrons' smearing of 0.4 eV, with which the phonons were calculated, can hide a weak charge-density wave. For the sums over the Fermi surface, the phonons and their coupling were interpolated onto a much denser mesh.", "The resistivity that is given without an axis is the inverse of the conductivity's mean over directions, the mean free path is a mean too, and the plasma energy a root mean square.", "In our tests on 20 superconductors, λ in r²SCAN was typically 1.5 times the value inferred from experiment."], "values": {"resistivity_300K_microohm_cm": 10, "resistivity_by_axis_300K_microohm_cm": {"a": 10, "c": 9.6}, "resistivity_rise_300K_percent_per_K": 0.47, "resistivity_77K_microohm_cm": 0.78, "resistivity_of_8nm_wire_along_best_of_three_axes_300K_microohm_cm": 19, "current_weighted_mean_free_path_300K_nm": 11, "drude_lifetime_300K_fs": 10, "electronic_thermal_conductivity_by_wiedemann_franz_300K_W_per_m_K": 73, "plasma_energy_eV": 6.9, "plasma_energy_by_axis_eV": {"a": 7.0, "c": 6.7}, "root_mean_square_fermi_speed_1e6_m_per_s": 1.01, "states_of_both_spins_at_fermi_level_per_eV_per_atom": 0.2, "electron_phonon_coupling_lambda": 0.41, "transport_electron_phonon_coupling": 0.54, "phonon_energy_below_which_half_of_the_transport_coupling_lies_meV": 38, "phonon_energy_below_which_half_of_the_resistivity_at_77K_lies_meV": 17}, "structure": {"cell": {"a": 3.187, "c": 4.494}, "sites": [["Sc", "1a", 0, 0, 0], ["Hf", "1d", 0.5, 0.5, 0.5], ["N", "1b", 0, 0, 0.5], ["N", "1c", 0.5, 0.5, 0]], "relaxed_in": "r²SCAN", "starting_structure": "a calculated one from the Open Quantum Materials Database"}, "ground_state": {"method": "r²SCAN", "program": "dft", "energy_above_hull_meV_per_atom": 0, "magnetic_order": "none"}, "notes_on_the_results": {"notes": ["In μΩ cm, the resistivity is 1207 times the transport coupling, λ_tr, over the square of the plasma energy in eV, times 0.79 for how fully 300 K excites the phonons, and times 0.93 for the rest: the current favours the states that scatter least, and the bands change within kT of the Fermi level. The rise with temperature and the value at 77 K are by Ziman's formula, which at 77 K lay 10 to 80% above the full Boltzmann equation in our tests.", "The wire is a square one along c, the best of three directions at right angles, whose walls scatter every electron diffusely. Wires in other directions may differ: in our two tests on cubic metals, they gave up to 7% more in NiAl, and about twice as much in ReO₃.", "The mean free path isn't scaled to the converged plasma energy, and its convergence with the mesh for the Fermi surface wasn't checked. With an eighth of the points on the mesh for the Fermi surface, the resistivity comes out 2% lower, and changes by up to 2% along single directions, and the wire's differs by under 1%. The full mesh's density of states is within 3% of the converged one. The phonons' own mesh wasn't refined."]}, "run_times": {"this_property": ["r²SCAN single point (4 atoms, 245 k-points): 2 s on 4 vCPUs (Intel Xeon 6975P-C).", "r²SCAN relaxation, 2 runs (4 atoms, 4 steps): 8 s (768 k-points) and 10 s (4,500 k-points) on 4 vCPUs.", "r²SCAN DFPT electron–phonon coupling with its ground state, Boltzmann resistivity and Eliashberg equations (4 atoms, 864 k-points, 32-point q-mesh, 16,384-point fine k- and q-mesh): 29 min on 16 vCPUs (AMD EPYC).", "Together these used 7.9 vCPU-hours."]}}